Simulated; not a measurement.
{"formula": "Fe5Al4Si", "space_group": "P4/mmm", "property": "surface energy and work function", "of": {"face": "(0 0 1)", "terminations": ["Fe, with Al at 1.67 Å, Fe at 3.33 Å, Al at 5.00 Å and Fe at 6.53 Å beneath it as cut", "Al, with Fe at 1.66 Å, Al at 3.33 Å and Fe at 4.86 Å beneath it as cut"]}, "method": {"name": "r²SCAN on a slab", "program": "dft", "known_error": "In our r²SCAN tests on four faces of Fe and Ni, work functions were 0.25 to 1.0 eV too low, and Fe's mean surface energy matched measurement; other magnets' are untested."}, "notes": ["The slab was started in the crystal's magnetic order, and no other was tried at the face.", "The surface stress is rough: in our test on one face of a metal, it went from 0.8 to 1.9 N/m with the mesh and the thickness.", "The moments are sizes, for each element's outermost atoms, however deep those lie. Each is within a sphere whose radius is about 0.4 of its atom's shortest bond, so a change in that bond at the face changes the value by that alone.", "The cut breaks 52.7 Fe–Al (2.57 Å) bonds per nm², for the two new faces together.", "The slab's two sides differ, so its energy and stress are their means, and any pair of numbers is in the order of the terminations.", "The slab is bare and stoichiometric. A learned potential (PET-OMat) chose its cut and starting positions, from which r²SCAN relaxed it, with its middle held. A reconstruction may have been missed, and no other thickness was tried.", "The remaining notes are on the crystal's structure and ground state.", "Another structure of this formula, one from Alexandria in space group P4/mmm too, with much the same sites, lies 8 meV per atom below the crystal.", "r²SCAN puts the magnetic metals Cr, Fe and Co too low in energy beside many of their compounds, so one that has been made can seem unstable, most of all where that element is among its competing phases.", "r²SCAN can give a metal moments that are too large, or that the real one lacks, and can choose the wrong order."], "caution": "Some of these results are doubtful; see the notes after them.", "values": {"mean_surface_energy_J_per_m2": 2.64, "work_function_eV": [4.3, 4.29], "mean_tensile_surface_stress_averaged_over_directions_N_per_m": 1.2, "outer_atoms_move_out_from_slab_middle_A": [{"Fe": 0.05}, {"Al": -0.05}], "moment_within_spheres_of_topmost_atoms_μB": [{"Fe": 2.94}, {"Fe": 2.25}], "their_moment_within_spheres_in_the_crystal_μB": [{"Fe": 2.21}, {"Fe": 2.15}]}, "structure": {"cell": {"a": 2.756, "c": 15.727}, "sites": [["Fe", "1a", 0, 0, 0], ["Fe", "2g", 0, 0, 0.2116], ["Fe", "2g", 0, 0, 0.415], ["Al", "2h", 0.5, 0.5, 0.1063], ["Al", "2h", 0.5, 0.5, 0.3179], ["Si", "1d", 0.5, 0.5, 0.5]], "relaxed_in": "r²SCAN", "starting_structure": "a calculated one from the Alexandria database", "slab": {"atoms": 20, "thickness_A": 15.7, "surface_cell": {"a": 3.9, "b": 3.9, "gamma": 90.0}}}, "ground_state": {"method": "r²SCAN", "program": "dft", "energy_above_hull_meV_per_atom": 36, "magnetic_order": "antiferromagnetic"}, "notes_on_the_results": {"notes": ["Those differ slightly, which adds to the error of any difference between the runs, and can by itself fail a check.", "Another cut of this face gives 2.63 J/m², as the mean of its two sides."]}, "run_times": {"this_property": ["The learned potential PET-OMat, first guess at the structure, which DFT may not use (20 atoms): 10 s on 4 vCPUs (AMD EPYC).", "The learned potential PET-OMat, screening and relaxations of candidate slabs, 4 runs: from 64 s (at most 96 atoms, 1 face) to 3.2 min (at most 145 atoms, 5 faces) on 16 vCPUs (AMD EPYC), summing to 8.5 min.", "r²SCAN relaxation in a fixed cell, 2 runs (spin-polarised, cell with vacuum): 2.0 min (80 atoms, 21 k-points, 5 steps) and 7.7 min (120 atoms, 14 k-points, 9 steps) on 16 vCPUs (AMD EPYC).", "r²SCAN single point, 5 runs (spin-polarised): from 31 s (20 atoms, 980 k-points) to 5.7 min (120 atoms, 30 k-points, cell with vacuum) on 16 vCPUs (AMD EPYC), summing to 19 min.", "r²SCAN relaxation in a fixed cell, 2 runs (20 atoms, 100 k-points, spin-polarised, cell with vacuum): 3.2 min (4 steps) and 4.7 min (5 steps) on 16 vCPUs (AMD EPYC).", "r²SCAN single point, 2 runs (20 atoms, 196 k-points, spin-polarised, cell with vacuum): 2.1 to 2.7 min each on 16 vCPUs (AMD EPYC).", "Together these used 13 vCPU-hours.", "These runs were for 4 cuts of its faces together."]}}